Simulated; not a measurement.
{"formula": "Mg3Ru", "space_group": "Pmmn", "property": "electric field gradients and quadrupole couplings", "method": {"name": "r²SCAN", "program": "dft", "known_error": "In our tests on 74 crystals, 83 quadrupole couplings of various elements lay typically 10% from the measured ones, and within 25% four times in five, though small ones can be far off."}, "notes": ["The gradients are for atoms at rest. Vzz is the tensor's principal value of largest size. A coupling is the size of eQVzz/h, for the isotope's tabulated quadrupole moment Q (Stone, IAEA, INDC(NDS)-0833, 2021). A site's number counts its element's sites in the structure's order."], "caution": "Some of these results are doubtful; see the notes after them.", "structure": {"origin_choice": 2, "cell": {"a": 4.645, "b": 5.686, "c": 5.208}, "sites": [["Mg", "2a", 0.25, 0.25, 0.1313], ["Mg", "4e", 0.25, 0.5008, 0.6614], ["Ru", "2b", 0.25, 0.75, 0.1591]], "relaxed_in": "r²SCAN", "starting_structure": "a calculated one from the Open Quantum Materials Database"}, "values": {"sites": {"Mg1": {"Vzz_1e21_V_per_m2": 1.29, "asymmetry": 0.74, "Vzz_axis": "along c", "isotope": "25Mg", "quadrupole_coupling_size_MHz": 6.23, "highest_NQR_line_MHz": 1.72}, "Mg2": {"Vzz_1e21_V_per_m2": 1.06, "asymmetry": 0.55, "Vzz_axis": "at 21° to its shortest bond (to Mg)", "isotope": "25Mg", "quadrupole_coupling_size_MHz": 5.09, "highest_NQR_line_MHz": 1.45}, "Ru": {"Vzz_1e21_V_per_m2": -4.33, "asymmetry": 0.32, "isotope": "101Ru", "quadrupole_coupling_size_MHz": 48.1, "highest_NQR_line_MHz": 14.2}}}, "ground_state": {"method": "r²SCAN", "program": "dft", "energy_above_hull_meV_per_atom": 86, "magnetic_order": "none"}, "notes_on_the_results": {"notes": ["At Ru, a coarser mesh of k-points may change the gradient by up to a quarter, or by 0.04 × 10²¹ V/m² where it is small."]}, "run_times": {"this_property": ["r²SCAN single point with electric field gradients, 2 runs (8 atoms): 9 s (1,386 k-points) and 16 s (2,860 k-points) on 16 vCPUs (AMD EPYC)."]}}